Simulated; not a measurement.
{"formula": "Y4PtZn2Al", "space_group": "R-3m", "property": "plasma frequency and Fermi velocity", "method": {"name": "r²SCAN", "program": "The DFT code and BoltzTraP2 26.3.1", "known_error": "In our tests on 28 metals, its plasma frequencies missed the measured ones by 13% in the median and were mostly too high, most of all in the magnets Fe and FeSn, at 1.7 and 2.6 times the measured."}, "notes": ["BoltzTraP2 interpolated the bands from 826 irreducible k-points. The sums over the Fermi surface are at 300 K, without spin–orbit coupling. The plasma frequency is Drude's, unscreened. All electrons are taken to have one mean free path λ, which isn't calculated. Correlations that make electrons heavier are left out."], "structure": {"cell": {"a": 5.026, "c": 24.531}, "sites": [["Y", "6c", 0, 0, 0.12], ["Y", "6c", 0, 0, 0.3709], ["Pt", "3a", 0, 0, 0], ["Zn", "6c", 0, 0, 0.2431], ["Al", "3b", 0, 0, 0.5]], "relaxed_in": "r²SCAN", "starting_structure": "a calculated one from the Alexandria database"}, "values": {"plasma_frequency_eV": 3.55, "rms_fermi_velocity_1e5_m_per_s": 4.89, "resistivity_times_mean_free_path_1e-16_ohm_m2": 20.1, "lowest_plasma_frequency_eV": 3.49, "highest_plasma_frequency_eV": 3.57, "resistivity_times_mean_free_path_along_best_axis_1e-16_ohm_m2": 19.5, "resistivity_times_mean_free_path_along_worst_axis_1e-16_ohm_m2": 21.2}, "ground_state": {"method": "r²SCAN", "program": "dft", "energy_above_hull_meV_per_atom": 24, "magnetic_order": "none"}, "notes_on_the_results": {"notes": ["The plasma frequency is 3.57 eV in the ab plane and 3.49 along c, with a root mean square of 3.55. On their own k-mesh, these sums have 0.45 states per eV and atom at the Fermi level.", "The resistivity times λ is 19.5 × 10⁻¹⁶ Ω m² in the ab plane and 21.2 along c, with a harmonic mean of 20.1."]}, "run_times": {"this_property": ["r²SCAN single point with band energies (8 atoms, 256 k-points, bands at 58 k-points): 14 s on 4 vCPUs (AMD EPYC).", "r²SCAN single point with band energies, 6 runs (8 atoms, 256 k-points): from 7 s (bands at 132 k-points) to 14 s (bands at 826 k-points) on 16 vCPUs, summing to 65 s.", "BoltzTraP2, band interpolation and Boltzmann transport, 4 runs (8 atoms): from 4 s (5 bands, 58 irreducible k-points) to 12 s (5 bands, 826 irreducible k-points) on 4 vCPUs (AMD EPYC), summing to 25 s.", "Together these used 20 vCPU-minutes."]}}